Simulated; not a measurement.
{"formula": "PuFeAl", "space_group": "C2/m", "property": "plasma frequency and Fermi velocity", "method": {"name": "r²SCAN", "program": "The DFT code and BoltzTraP2 26.3.1", "known_error": "In our tests on 28 metals, its plasma frequencies missed the measured ones by 13% in the median and were mostly too high, most of all in the magnets Fe and FeSn, at 1.7 and 2.6 times the measured."}, "notes": ["BoltzTraP2 interpolated the bands from 512 irreducible k-points. The sums over the Fermi surface are at 300 K, without spin–orbit coupling. The plasma frequency is Drude's, unscreened. All electrons are taken to have one mean free path λ, which isn't calculated. Correlations that make electrons heavier are left out.", "In reality an actinide's 5f bands are much changed by spin–orbit coupling and by correlation, which are left out, so these figures are only a rough guide wherever those bands reach the Fermi level.", "These are the figures of the magnetic order that is given, and can change much with that order.", "The remaining notes are on the crystal's structure and ground state.", "r²SCAN puts the magnetic metals Cr, Fe and Co too low in energy beside many of their compounds, so one that has been made can seem unstable, most of all where that element is among its competing phases.", "A partly filled 5f shell has several states in r²SCAN, and a calculation can end in one that is up to 0.1 eV per atom above the lowest, with another gap and another ranking of the magnetic orders. In our tests, r²SCAN's volumes for metals with moments on plutonium ran from 6% too small to 10% too large.", "The ground state's moments on plutonium are the spins alone, without the orbital moments that spin–orbit coupling brings. The real moments on plutonium, and their order, may be quite different, and in many such metals they vanish.", "DFT can miss strong correlation in the 5f bands of plutonium, so the real states at the Fermi level may be quite different.", "r²SCAN can give a metal moments that are too large, or that the real one lacks, and can choose the wrong order."], "values": {"plasma_frequency_eV": 2.69, "rms_fermi_velocity_1e5_m_per_s": 2.75, "resistivity_times_mean_free_path_1e-16_ohm_m2": 21.8, "lowest_plasma_frequency_eV": 2.08, "highest_plasma_frequency_eV": 3.09, "resistivity_times_mean_free_path_along_best_axis_1e-16_ohm_m2": 14.6, "resistivity_times_mean_free_path_along_worst_axis_1e-16_ohm_m2": 40.8, "spin_polarisation_of_current_percent": -18}, "structure": {"cell": {"a": 11.047, "b": 4.407, "c": 4.695, "beta": 104.5}, "sites": [["Pu", "4i", 0.1292, 0, 0.3247], ["Fe", "4i", 0.1946, 0, 0.8755], ["Al", "4i", 0.4199, 0, 0.2045]], "relaxed_in": "r²SCAN", "starting_structure": "a calculated one from the Open Quantum Materials Database"}, "ground_state": {"method": "r²SCAN", "program": "dft", "energy_above_hull_meV_per_atom": 52, "magnetic_order": "ferrimagnetic"}, "notes_on_the_results": {"notes": ["The plasma frequency is 3.09 eV at 3° from c, 2.78 along b and 2.08 at 3° from the normal to the bc plane, with a root mean square of 2.69.", "The resistivity times λ is 14.6 × 10⁻¹⁶ Ω m² at 4° from c, 22.6 along b and 40.8 at 4° from the normal to the bc plane, with a harmonic mean of 21.8.", "The mean plasma frequency is 1.72 eV for the majority spin and 2.06 eV for the minority spin, which add in squares. In these sums the two spins have 0.52 and 0.15 states per eV and atom, with root-mean-square velocities of 2.00 and 4.48 × 10⁵ m/s. With one relaxation time, the current's spin polarisation is 18%, in favour of the minority spin."]}, "run_times": {"this_property": ["r²SCAN single point with band energies, 3 runs (6 atoms, 864 k-points, spin-polarised): from 62 s (bands at 320 k-points) to 2.6 min (bands at 208 k-points) on 16 vCPUs, summing to 5.3 min.", "BoltzTraP2, band interpolation and Boltzmann transport, 2 runs (6 atoms): 8 s (10 bands, 208 irreducible k-points) and 10 s (12 bands, 512 irreducible k-points) on 4 vCPUs (AMD EPYC).", "Together these used 86 vCPU-minutes."]}}